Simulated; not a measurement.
{"material": "amorphous SiO₂/largely crystalline HfO₂ with an oxide layer of 75% Nb and 25% Al", "family": "dipole layers between amorphous silica and largely crystalline hafnia", "design": {"dopant": "Nb", "codopant": "Al", "share": 25}, "added_cations_1e14_per_cm2": {"Al": 1.81, "Nb": 5.44}, "method": "Learned potentials made this structure. NEP89 quenched the two films, and PET-MAD relaxed them, and then, with every mass set to 25 u, melted the middle of the stack at 5000 K, held it at 3200 K for 4.5 ps, cooled it to 1400 K in 9 ps and then to 100 K, and relaxed it. r²SCAN at 500 eV (PAW, Γ point, dipole correction) then relaxed it for up to 12 steps, towards 0.12 eV/Å. Atoms tagged 0 stayed where the potentials put them, and those tagged 2 moved as one body. The undoped stacks' and crystalline oxides' values were calculated beforehand in the DFT code, with the same PAW files. A threshold shift is the vacuum step of a blank, which is the same stack with a layer of HfO₂, less this stack's.", "check_against_measurements": "This method missed its check: for six elements, differences between mean shifts were 0.32 V off, where 0.25 was allowed and predicting no change gives 0.44. That supports a large change's direction, and not its size. The other quantities are unchecked. Measured with Al alone, in other stacks: +40 mV for each 10¹⁴/cm² (Suarez-Segovia et al., IEEE Electron Device Letters), and +0.12 V for 0.56 nm of its oxide (Zheng et al., IEEE Transactions on Electron Devices, 2022). No measured shift was compared for Nb.", "limits": "There is no silicon channel, gate metal or fixed charge, and the layer was put at the interface by hand. The potentials have no explicit long-range electrostatics. PET-MAD's energies favour large dipoles more than r²SCAN's do, so it probably exaggerates differences between layers. The slab's free faces can set its gap. The melt's height is fixed by an assumed volume for each oxide, which the added thickness mostly repeats.", "note": "This is one small glass. Its step scatters from glass to glass by 0.6 to 1.2 V, depending on the layer, so only the mean of many is a prediction. A state's shares are as the DFT code divides it among the atoms, and another division would give other shares.", "zero_of_the_shifts": "The blank only adds HfO₂ to HfO₂, which should shift nothing, yet its vacuum step lies 0.26 ± 0.05 V from that of the stack with no layer, for an unknown cause. So the zero of these shifts is unsure by about that much, and those from the blank were mostly more negative than the measured ones. This layer's mean shift is negative from the blank and positive from the stack with no layer, so the calculation doesn't show which way it moves a threshold.", "threshold_shift_of_all_cells_V": {"mean": -0.023, "standard_error": 0.067, "cells": 127, "mean_from_the_stack_with_no_layer": 0.238}, "r2SCAN": {"vacuum_step_hafnia_less_silica_eV": -1.908, "slab_gap_eV": 3.06, "highest_filled_state_shares": {"O": 0.95, "Si": 0.01, "Hf": 0.03, "Nb": 0.01, "Al": 0.01}, "lowest_empty_state_shares": {"O": 0.29, "Si": 0.0, "Hf": 0.01, "Nb": 0.69, "Al": 0.01}, "threshold_shift_V": 0.012, "largest_force_left_eV_per_angstrom": 0.101, "dopants": {"Al": {"effective_coordination_number": 3.92, "oxygen_bond_angstrom": 1.785, "share_of_its_oxygens_on_Si": 0.29, "share_of_its_oxygens_on_Hf": 0.29}, "Nb": {"effective_coordination_number": 4.95, "oxygen_bond_angstrom": 1.939, "share_of_its_oxygens_on_Si": 0.57, "share_of_its_oxygens_on_Hf": 0.21}}, "Si_O_Si_bridges": 39, "oxygens_on_one_Si": 18, "O_O_bonds": 0}, "structure_from_the_learned_potentials": {"cell_angstrom": [10.5, 10.5, 30.0], "elements": "O O O O Si Si O Si Si Si Si O O Si O O O O Si O O O Si O O O Si Si O Si Si Si Si O O O O Si O O O Si O Si O O O O Si O O O O O O Si Si O Si O O O O O Si O O O O Si O O Hf O O O O O O O O O O O O O O Hf O Hf O Hf O O Hf O O O O O Hf Hf O Hf O O O O O Hf O Hf Hf Hf O Hf O Hf O Hf O O O O O O Hf Hf Hf O Hf O O O Hf Hf Hf O O O O Hf Hf O O O O Nb O O O O O O O O O O O O Al Nb O Nb O Nb Nb O Nb Al", "tags": "11100110101111110100100100100100010101110111101110000011010011101010010111211112112221122211221212112121222222211222121212121112221211212112111211111111111111111111111111", "positions_angstrom": [[7.028, 7.147, 14.188], [8.5, 3.494, 15.732], [2.352, 2.557, 13.376], [1.158, 9.436, 7.544], [10.282, 9.322, 8.35], [5.866, 7.259, 12.977], [1.976, 7.105, 12.973], [3.871, 9.848, 6.858], [1.601, 3.999, 13.281], [7.702, 5.45, 6.809], [3.562, 0.336, 9.674], [6.088, 4.337, 15.106], [1.076, 6.612, 10.527], [10.084, 3.74, 15.592], [3.694, 6.968, 10.817], [1.466, 4.321, 11.659], [6.388, 6.367, 6.61], [10.242, 1.733, 10.489], [8.786, 3.986, 9.202], [4.925, 8.612, 6.688], [10.254, 4.551, 9.568], [4.45, 1.598, 9.179], [5.206, 7.167, 7.371], [7.817, 0.766, 11.131], [5.641, 7.363, 8.936], [8.546, 9.056, 5.77], [0.259, 6.574, 16.784], [4.771, 2.083, 7.666], [7.656, 3.997, 6.075], [1.153, 5.026, 10.187], [1.164, 9.407, 5.932], [3.706, 4.853, 8.266], [9.131, 0.048, 6.173], [4.81, 5.014, 9.511], [3.899, 6.18, 7.331], [8.142, 3.386, 10.537], [9.299, 10.493, 7.803], [8.818, 2.047, 11.168], [3.269, 0.099, 13.09], [5.341, 8.797, 12.87], [9.624, 7.906, 7.889], [0.663, 0.395, 10.749], [2.515, 4.997, 14.173], [6.947, 3.087, 15.582], [5.611, 0.905, 12.612], [0.422, 7.996, 5.524], [2.12, 0.843, 10.178], [6.157, 6.654, 11.474], [5.121, 6.477, 10.204], [3.931, 3.467, 7.434], [6.352, 2.299, 7.534], [4.395, 0.877, 6.623], [0.125, 0.099, 5.466], [2.744, 9.601, 5.673], [6.972, 1.792, 14.62], [2.886, 1.284, 14.173], [9.46, 7.758, 6.254], [0.166, 3.941, 14.076], [7.792, 2.586, 6.88], [8.871, 6.288, 6.034], [4.719, 6.357, 13.67], [8.799, 2.23, 12.796], [9.56, 7.474, 16.153], [8.246, 1.367, 5.891], [4.657, 10.156, 12.332], [8.867, 2.793, 8.092], [1.593, 0.495, 14.872], [2.251, 5.004, 8.965], [7.91, 5.144, 8.415], [2.235, 7.341, 11.365], [3.472, 9.816, 8.446], [0.019, 9.646, 9.903], [2.043, 2.614, 19.126], [0.804, 4.225, 18.934], [1.521, 9.507, 24.531], [3.073, 2.35, 17.304], [6.995, 8.96, 16.343], [4.669, 7.042, 16.024], [5.638, 8.236, 18.609], [6.764, 6.008, 24.534], [3.223, 9.524, 20.857], [3.284, 6.056, 20.908], [1.836, 7.756, 22.714], [9.579, 9.512, 24.481], [9.575, 6.016, 24.488], [8.507, 9.515, 20.881], [0.506, 2.397, 20.603], [5.616, 0.759, 24.102], [4.366, 4.266, 22.521], [8.208, 6.012, 23.012], [8.397, 0.729, 18.898], [4.535, 7.823, 20.376], [4.366, 0.759, 22.516], [7.092, 4.261, 22.718], [7.242, 5.864, 18.859], [7.091, 0.76, 22.718], [5.81, 9.536, 20.743], [4.322, 6.019, 24.479], [8.501, 5.946, 20.801], [5.994, 4.202, 18.853], [5.62, 4.26, 24.105], [4.624, 0.748, 20.478], [7.09, 7.761, 22.72], [4.693, 4.334, 20.402], [1.839, 0.759, 22.714], [9.618, 0.76, 22.528], [9.578, 2.51, 24.482], [6.765, 9.511, 24.534], [1.836, 4.263, 22.708], [2.954, 9.508, 22.998], [4.323, 9.511, 24.471], [9.831, 0.764, 20.342], [2.041, 9.549, 18.983], [0.373, 0.758, 24.109], [9.617, 4.263, 22.529], [5.616, 7.76, 24.106], [1.411, 9.497, 17.09], [0.374, 4.259, 24.109], [5.848, 0.744, 18.736], [0.371, 7.757, 24.112], [2.968, 7.733, 18.972], [1.52, 6.005, 24.532], [0.534, 6.038, 20.744], [1.521, 2.512, 24.525], [8.492, 4.171, 18.863], [3.242, 2.497, 20.81], [7.141, 2.519, 19.108], [2.956, 6.01, 23.0], [8.206, 9.51, 23.01], [4.323, 2.511, 24.47], [9.846, 4.197, 20.396], [6.765, 2.51, 24.529], [5.753, 6.173, 20.332], [0.43, 9.386, 20.159], [8.208, 2.51, 23.008], [9.722, 7.636, 20.373], [2.955, 2.512, 22.996], [6.306, 2.385, 16.96], [5.78, 2.48, 20.628], [9.618, 7.757, 22.528], [0.341, 6.966, 18.382], [1.948, 5.919, 19.328], [7.183, 9.541, 19.263], [4.365, 7.759, 22.518], [4.398, 10.016, 10.773], [1.786, 6.674, 16.235], [10.346, 8.627, 14.024], [4.538, 1.262, 17.037], [10.351, 5.05, 16.489], [0.562, 0.179, 12.353], [3.266, 4.375, 19.002], [8.474, 2.479, 20.814], [4.382, 9.922, 16.802], [0.289, 2.433, 16.264], [3.303, 0.649, 18.934], [0.699, 0.968, 18.517], [9.369, 10.277, 16.036], [2.773, 8.604, 14.648], [6.986, 6.198, 16.974], [8.0, 9.693, 13.668], [6.13, 6.036, 15.446], [3.052, 6.764, 14.745], [4.144, 1.515, 15.15], [8.465, 8.696, 15.236], [1.998, 8.92, 11.445], [7.447, 0.862, 13.062], [0.478, 0.525, 16.522], [8.247, 7.804, 18.991], [1.393, 9.2, 13.338], [5.334, 8.437, 16.891]]}, "structure_after_r2SCAN": {"cell_angstrom": [10.5, 10.5, 30.0], "elements": "O O O O Si Si O Si Si Si Si O O Si O O O O Si O O O Si O O O Si Si O Si Si Si Si O O O O Si O O O Si O Si O O O O Si O O O O O O Si Si O Si O O O O O Si O O O O Si O O Hf O O O O O O O O O O O O O O Hf O Hf O Hf O O Hf O O O O O Hf Hf O Hf O O O O O Hf O Hf Hf Hf O Hf O Hf O Hf O O O O O O Hf Hf Hf O Hf O O O Hf Hf Hf O O O O Hf Hf O O O O Nb O O O O O O O O O O O O Al Nb O Nb O Nb Nb O Nb Al", "tags": "11100110101111110100100100100100010101110111101110000011010011101010010111211112112221122211221212112121222222211222121212121112221211212112111211111111111111111111111111", "positions_angstrom": [[7.034, 7.046, 14.127], [8.465, 3.44, 15.637], [2.389, 2.482, 13.319], [1.158, 9.436, 7.544], [10.282, 9.322, 8.35], [5.864, 7.182, 12.933], [1.997, 7.036, 12.94], [3.871, 9.848, 6.858], [1.6, 3.905, 13.234], [7.702, 5.45, 6.809], [3.574, 0.328, 9.671], [6.05, 4.212, 14.982], [1.056, 6.571, 10.528], [10.057, 3.628, 15.523], [3.7, 6.931, 10.795], [1.473, 4.26, 11.627], [6.388, 6.367, 6.61], [10.254, 1.721, 10.51], [8.786, 3.986, 9.202], [4.925, 8.612, 6.688], [10.26, 4.528, 9.546], [4.45, 1.598, 9.179], [5.206, 7.167, 7.371], [7.809, 0.755, 11.071], [5.641, 7.363, 8.936], [8.546, 9.056, 5.77], [0.274, 6.459, 16.709], [4.771, 2.083, 7.666], [7.656, 3.997, 6.075], [1.151, 4.992, 10.174], [1.164, 9.407, 5.932], [3.706, 4.853, 8.266], [9.131, 0.048, 6.173], [4.824, 4.99, 9.492], [3.899, 6.18, 7.331], [8.16, 3.392, 10.549], [9.299, 10.493, 7.803], [8.815, 2.03, 11.156], [3.281, -0.003, 13.064], [5.343, 8.725, 12.848], [9.624, 7.906, 7.889], [0.674, 0.382, 10.75], [2.492, 4.911, 14.139], [6.926, 2.982, 15.488], [5.613, 0.846, 12.567], [0.422, 7.996, 5.524], [2.137, 0.826, 10.197], [6.173, 6.597, 11.435], [5.129, 6.451, 10.178], [3.931, 3.467, 7.434], [6.352, 2.299, 7.534], [4.395, 0.877, 6.623], [0.125, 0.099, 5.466], [2.744, 9.601, 5.673], [6.989, 1.645, 14.584], [2.901, 1.204, 14.121], [9.46, 7.758, 6.254], [0.164, 3.803, 14.013], [7.792, 2.586, 6.88], [8.871, 6.288, 6.034], [4.703, 6.283, 13.599], [8.783, 2.154, 12.786], [9.596, 7.364, 16.05], [8.246, 1.367, 5.891], [4.673, 10.087, 12.298], [8.867, 2.793, 8.092], [1.614, 0.429, 14.831], [2.251, 5.004, 8.965], [7.91, 5.144, 8.415], [2.239, 7.288, 11.335], [3.472, 9.816, 8.446], [0.017, 9.641, 9.906], [2.092, 2.496, 19.016], [0.861, 4.097, 18.815], [1.614, 9.362, 24.406], [3.048, 2.208, 17.177], [7.03, 8.85, 16.284], [4.695, 6.922, 15.958], [5.657, 8.134, 18.496], [6.857, 5.864, 24.409], [3.296, 9.396, 20.73], [3.354, 5.913, 20.777], [1.929, 7.612, 22.589], [9.672, 9.367, 24.356], [9.668, 5.871, 24.364], [8.581, 9.382, 20.75], [0.577, 2.27, 20.5], [5.709, 0.614, 23.978], [4.459, 4.121, 22.396], [8.301, 5.868, 22.887], [8.466, 0.589, 18.774], [4.598, 7.688, 20.251], [4.459, 0.614, 22.391], [7.184, 4.116, 22.593], [7.313, 5.712, 18.751], [7.183, 0.616, 22.593], [5.887, 9.398, 20.63], [4.415, 5.874, 24.354], [8.582, 5.8, 20.676], [6.061, 4.064, 18.76], [5.713, 4.116, 23.981], [4.699, 0.604, 20.354], [7.183, 7.616, 22.596], [4.754, 4.2, 20.28], [1.932, 0.614, 22.589], [9.711, 0.616, 22.403], [9.671, 2.366, 24.358], [6.858, 9.366, 24.409], [1.929, 4.118, 22.584], [3.047, 9.364, 22.873], [4.416, 9.367, 24.346], [9.898, 0.628, 20.222], [2.1, 9.423, 18.866], [0.466, 0.614, 23.984], [9.71, 4.118, 22.404], [5.708, 7.615, 23.982], [1.398, 9.367, 17.0], [0.467, 4.115, 23.985], [5.91, 0.608, 18.612], [0.464, 7.613, 23.987], [3.008, 7.607, 18.855], [1.613, 5.861, 24.407], [0.622, 5.907, 20.633], [1.614, 2.368, 24.4], [8.561, 4.024, 18.746], [3.317, 2.358, 20.683], [7.204, 2.381, 18.994], [3.049, 5.866, 22.876], [8.299, 9.366, 22.885], [4.416, 2.366, 24.345], [9.918, 4.066, 20.276], [6.857, 2.365, 24.405], [5.819, 6.047, 20.202], [0.503, 9.244, 20.05], [8.301, 2.365, 22.884], [9.791, 7.5, 20.238], [3.048, 2.367, 22.871], [6.292, 2.294, 16.874], [5.851, 2.332, 20.512], [9.711, 7.613, 22.403], [0.326, 6.836, 18.312], [2.009, 5.791, 19.195], [7.248, 9.404, 19.133], [4.458, 7.614, 22.393], [4.409, 9.969, 10.743], [1.831, 6.546, 16.246], [10.348, 8.542, 13.935], [4.546, 1.136, 16.952], [10.352, 4.946, 16.397], [0.596, 0.14, 12.353], [3.331, 4.24, 18.877], [8.549, 2.338, 20.694], [4.414, 9.808, 16.668], [0.219, 2.317, 16.229], [3.381, 0.514, 18.799], [0.755, 0.834, 18.439], [9.377, 10.154, 15.958], [2.751, 8.504, 14.649], [7.006, 6.035, 16.875], [8.0, 9.571, 13.582], [6.134, 5.902, 15.363], [3.052, 6.669, 14.703], [4.182, 1.424, 15.067], [8.474, 8.571, 15.136], [1.997, 8.866, 11.411], [7.45, 0.762, 12.997], [0.478, 0.412, 16.45], [8.278, 7.659, 18.885], [1.412, 9.122, 13.292], [5.364, 8.332, 16.784]]}, "run_times": ["melt and quench of 2 cells with the learned potential PET-MAD, 64 runs (170 atoms): 2,141 to 6,332 s each on 4 vCPUs (AMD EPYC, Intel Xeon).", "r²SCAN relaxation, 128 runs (170 atoms): 119 to 1,205 s each on 16 vCPUs (AMD EPYC, Intel Xeon).", "HSE06 single point, 4 runs (170 atoms): 407 to 812 s each on 16 vCPUs (AMD EPYC)."]}